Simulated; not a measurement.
{"formula": "Sr3Cu2RuO9", "space_group": "P-3m1", "property": "electric field gradients and quadrupole couplings", "method": {"name": "r²SCAN+U (U = 3 eV on Cu)", "program": "dft", "known_error": "In our tests on 74 crystals, none a known magnet or with a U, 83 quadrupole couplings lay typically 10% from the measured ones, but small ones can be far off, and in four salts with nearly degenerate d orbitals Fe's Mössbauer splittings were mostly 1.6 to 3 times too large."}, "notes": ["The gradients are for atoms at rest. Vzz is the tensor's principal value of largest size. A coupling is the size of eQVzz/h, for the isotope's tabulated quadrupole moment Q (Stone, IAEA, INDC(NDS)-0833, 2021). A site's number counts its element's sites in the structure's order.", "The gradients are those of the magnetic state, whose order, uneven filling of the orbitals or slight distortion can give a site a gradient or an asymmetry that the structure's symmetry forbids. Where it makes a site's atoms differ, the largest is given. An NQR line leaves out the hyperfine field of that order, which would split it.", "The remaining notes are on the crystal's structure and ground state.", "r²SCAN+U can choose the wrong magnetic order, or give one to a crystal that really has none."], "caution": "Some of these results are doubtful; see the notes after them.", "structure": {"cell": {"a": 5.475, "c": 6.767}, "sites": [["Sr", "1a", 0, 0, 0], ["Sr", "2d", "1/3", "2/3", 0.3201], ["Cu", "2d", "1/3", "2/3", 0.8413], ["Ru", "1b", 0, 0, 0.5], ["O", "3e", 0.5, 0, 0], ["O", "6i", 0.1644, 0.8356, 0.6617]], "relaxed_in": "r²SCAN+U (U = 3 eV on Cu)", "starting_structure": "a calculated one from the Alexandria database"}, "values": {"sites": {"Sr1": {"Vzz_1e21_V_per_m2": 3.94, "asymmetry": 0.0, "isotope": "87Sr", "quadrupole_coupling_size_MHz": 29.0, "highest_NQR_line_MHz": 4.84}, "Sr2": {"Vzz_1e21_V_per_m2": -1.35, "asymmetry": 0.0, "isotope": "87Sr", "quadrupole_coupling_size_MHz": 9.94, "highest_NQR_line_MHz": 1.66}, "Cu": {"Vzz_1e21_V_per_m2": -1.08, "asymmetry": 0.0, "Vzz_axis": "along c", "isotope": "63Cu", "quadrupole_coupling_size_MHz": 5.77, "highest_NQR_line_MHz": 2.88}, "Ru": {"Vzz_1e21_V_per_m2": 0.84, "asymmetry": 0.0, "isotope": "101Ru", "quadrupole_coupling_size_MHz": 9.35, "highest_NQR_line_MHz": 2.81}, "O1": {"Vzz_1e21_V_per_m2": 19.2, "asymmetry": 0.01, "isotope": "17O", "quadrupole_coupling_size_MHz": 11.9, "highest_NQR_line_MHz": 3.57}, "O2": {"Vzz_1e21_V_per_m2": 8.89, "asymmetry": 0.05, "isotope": "17O", "quadrupole_coupling_size_MHz": 5.5, "highest_NQR_line_MHz": 1.65}}}, "ground_state": {"method": "r²SCAN+U", "program": "dft", "energy_above_hull_meV_per_atom": 63, "magnetic_order": "antiferromagnetic", "kind_of_order_is_decided_in_this_method": false}, "notes_on_the_results": {"notes": ["By Löwdin's projections, Cu's d orbitals hold 9.08 electrons, and dxy + dx²−y² − (dxz + dyz)/2 − dz² is −0.01, with z along the axis of Vzz. These counts move charge from anions to cations, so they compare only between sites with like neighbours, and to about 0.03 electron. A positive imbalance makes Vzz more positive, but uneven p orbitals, which aren't counted, often outweigh it.", "At Sr1, Sr2, Ru, O1 and O2, a coarser mesh of k-points may change the gradient by up to a quarter, or by 0.04 × 10²¹ V/m² where it is small.", "The remaining notes are on the crystal's structure and ground state.", "The magnetic order is undecided, since the lowest states are too close to rank with confidence.", "The electrons with a U may settle in several states, and this is the lowest that a search found in this cell.", "The crystal comes out as a metal with its U, which suits insulators: a U favours moments, and an order of charges or orbitals that would open a gap can be missed.", "The ground state leaves out spin–orbit coupling, which is strong on Ru, and can change or remove the moments, and with them the order and any gap."]}, "run_times": {"this_property": ["r²SCAN+U single point with electric field gradients, 2 runs (30 atoms, spin-polarised): 27 s (144 k-points) and 40 s (400 k-points) on 16 vCPUs (AMD EPYC).", "r²SCAN+U single point (30 atoms, 243 k-points, spin-polarised): 40 s on 16 vCPUs (AMD EPYC).", "Together these used 29 vCPU-minutes."]}}